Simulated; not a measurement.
{"formula": "C14H14Cl2Zr", "space_group": "C2/c", "property": "effective masses", "method": {"name": "r²SCAN+rVV10 without spin–orbit coupling or phonons, as the bare bands' conductivity masses, averaged over each edge's carriers at 300 K", "program": "The DFT code and BoltzTraP2 26.3.1"}, "notes": ["A carrier's mass is the harmonic mean over directions.", "The distance to the next band is the least at one k-point, among the states within 0.1 eV of the edge.", "A density-of-states mass gives the effective density of states at 300 K, and can lie under the conductivity mass where a band isn't parabolic.", "Values are capped at 50 mₑ. A heavier mass is only rough, and the interpolation's noise can make it far too light.", "Coordinates of k are in the reciprocal axes of the conventional cell.", "The remaining notes are on the crystal's structure and ground state.", "In a crystal of molecules, the gap in r²SCAN+rVV10 was typically 35 to 45% narrower than by G₀W₀ in our tests."], "structure": {"cell": {"a": 14.402, "b": 6.576, "c": 14.064, "beta": 103.25}, "sites": [["Zr", "4e", 0, 0.2176, 0.25], ["C", "8f", 0.039, 0.4626, 0.3879], ["C", "8f", 0.0674, 0.272, 0.4311], ["C", "8f", 0.1004, 0.4888, 0.8252], ["C", "8f", 0.1452, 0.1989, 0.3947], ["C", "8f", 0.1645, 0.3485, 0.3281], ["C", "8f", 0.194, 0.0069, 0.4205], ["C", "8f", 0.2244, 0.4554, 0.1028], ["H", "8f", 0.0181, 0.4428, 0.599], ["H", "8f", 0.0354, 0.1917, 0.4824], ["H", "8f", 0.0978, 0.3511, 0.7827], ["H", "8f", 0.1594, 0.099, 0.9608], ["H", "8f", 0.1885, 0.4397, 0.6419], ["H", "8f", 0.1916, 0.3083, 0.0842], ["H", "8f", 0.219, 0.3384, 0.2869], ["Cl", "8f", 0.0901, 0.0267, 0.6743]], "relaxed_in": "r²SCAN+rVV10", "starting_structure": "a measured one from the Crystallography Open Database"}, "values": {"electron_mass_mₑ": 17, "electron_masses_by_direction_mₑ": {"at 10° from the normal to the ab plane": 13, "along b": 15, "at 10° from a": 28}, "electron_density_of_states_mass_mₑ": 12, "effective_density_of_conduction_states_at_300_K_per_cm3": 1e+21, "conduction_bottom_at": "near k = (0.12, 0.47, −0.04)", "distance_to_the_next_conduction_band_eV": 0.0, "hole_mass_mₑ": 3.0, "hole_masses_by_direction_mₑ": {"along [101]": 1.6, "along b": 2.9, "at 3° from [10−1]": "over 50"}, "hole_density_of_states_mass_mₑ": 4.9, "effective_density_of_valence_states_at_300_K_per_cm3": 2.7e+20, "valence_top_at": "Γ", "distance_to_the_next_valence_band_eV": 0.0}, "ground_state": {"method": "r²SCAN+rVV10", "program": "dft", "energy_above_hull_meV_per_atom": 157, "magnetic_order": "none"}, "notes_on_the_results": {"notes": ["Holes, whose edge lies at Γ: 1.57 mₑ along [101], 2.89 along b and 73 at 3° from [10−1], with a harmonic mean of 3.01. Their density-of-states mass, with all bands and valleys, is 4.87 mₑ. At the edge's own wavevector, the next band lies 0.19 eV lower. Among the states within 0.1 eV of the edge, that vertical distance falls to zero."], "on_the_method": {"known_error": "We have no test on crystals of molecules or on bands as narrow as its electrons' and holes', whose masses depend strongly on the functional, and whose real carriers often hop as small polarons."}}, "run_times": {"this_property": ["r²SCAN+rVV10 single point with band energies, 7 runs (62 atoms, 16 k-points): from 5 s (bands at 1 k-point) to 76 s (bands at 320 k-points) on 16 vCPUs, summing to 3.5 min.", "BoltzTraP2, band interpolation and Boltzmann transport (62 atoms, 5 bands, 673 irreducible k-points): 18 s on 4 vCPUs (AMD EPYC).", "Together these used 57 vCPU-minutes."]}}